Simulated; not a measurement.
{"formula": "GdFeO3", "space_group": "Pnma", "property": "the elastic constants, and the bulk, shear and Young's moduli", "method": {"name": "small strains, starting from the crystal as relaxed in PBE+U (U = 3.5 eV on Fe)", "program": "our DFT code", "run_in": "PBE+U", "as_run": ["Our DFT code strained the relaxed crystal, in PBE+U."], "in_general": "The cell is strained slightly along each independent direction, its atoms are relaxed, and the elastic constants are read from the stresses, in the ground state's own method and magnetic order. The moduli are Hill's means for a dense polycrystal at 0 K. They say how a perfect crystal gives at first, and nothing of when it yields or breaks. Our DFT code, VASP or ABINIT gives the forces and stresses, and our own scripts fit the constants to them. Outside our DFT code they also relax the atoms, and they correct VASP's stress for its cutoff."}, "notes": ["Our DFT code strained the relaxed crystal, in PBE+U."], "structure": {"cell": {"a": 5.671, "b": 7.757, "c": 5.385}, "sites": [["Gd", "4c", 0.0651, 0.25, 0.4821], ["Fe", "4a", 0, 0, 0], ["O", "4c", 0.4623, 0.25, 0.6081], ["O", "8d", 0.1979, 0.5561, 0.6963]], "relaxed_in": "PBE+U (U = 3.5 eV on Fe)", "starting_structure": "a measured one from the Crystallography Open Database"}, "values": {"bulk_modulus_in_GPa": 168, "shear_modulus_in_GPa": 75, "Young's_modulus_in_GPa": 197}, "notes_on_the_results": {"notes": ["Elastic constants in GPa (atoms relaxed under strains of about 1%, x along a and y in the plane of a and b): C₁₁ = 269, C₁₂ = 128, C₁₃ = 127, C₂₂ = 241, C₂₃ = 115, C₃₃ = 269, C₄₄ = 77.2, C₅₅ = 68.4, C₆₆ = 100.", "A polycrystal, by Hill's mean: bulk modulus 168 GPa, shear modulus 75.5 GPa, Young's modulus 197 GPa, Poisson's ratio 0.30."]}, "run_times": {"this_calculation": ["Our DFT code, PBE+U relaxation in a fixed cell for the elastic constants, 7 runs (20 atoms, 90 k-points, spin-polarised): from 67 s (3 steps) to 5.2 min (6 steps) on 16 vCPUs, summing to 18 min."]}}